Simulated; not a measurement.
{"formula": "Ag4SeF3", "space_group": "I4/mmm", "property": "relaxed structure and formation energy", "method": {"name": "r²SCAN", "program": "dft", "known_error": "On oxides and halides in our tests, it missed measured formation enthalpies by 0.07 eV per atom and volumes by 1% on average. Its competing phases and elements may have used any of our builds. Put on one zero, their energies agreed within 0.13 meV per atom in nine of ten, but about one magnetic run in fifty ended in another state."}, "notes": ["A learned potential took the relaxation's first steps, and DFT finished it. No distortion of lower symmetry was looked for, except any that an order of spins or orbitals brings, so the crystal may be unstable against one.", "The hull is built from a list of measured and predicted phases of these elements, in the same method. Most of those were relaxed by a learned potential and then loosely by DFT, which in a few left the potential's cell as it was.", "In our tests the cohesive energies of 22 transition metals missed by 0.4 eV per atom on average, and a compound carries its elements' errors in proportion.", "The states at the Fermi level are averaged over about 0.1 eV.", "A label such as Ag1 counts that element's sites, in the structure's order.", "The formation energy is relative to fcc Ag, trigonal Se and F₂ molecules.", "Our list of phases has no other structure of this formula, so none was compared."], "structure": {"cell": {"a": 5.141, "c": 9.778}, "sites": [["Ag", "4c", 0, 0.5, 0], ["Ag", "4e", 0, 0, 0.2647], ["Se", "2a", 0, 0, 0], ["F", "2b", 0, 0, 0.5], ["F", "4d", 0, 0.5, 0.25]], "relaxed_in": "r²SCAN", "before_relaxation": {"source": "a calculated one from the Alexandria database", "space_group": "I4/mmm", "cell": {"a": 5.224, "c": 9.954}, "sites": [["Ag", "4c", 0, 0.5, 0], ["Ag", "4e", 0, 0, 0.2626], ["Se", "2a", 0, 0, 0], ["F", "2b", 0, 0, 0.5], ["F", "4d", 0, 0.5, 0.25]]}}, "values": {"formation_energy_eV_per_atom": -0.901, "energy_above_hull_meV_per_atom": 32, "cohesive_energy_eV_per_atom": 2.98, "band_gap_eV": 0.0, "states_at_fermi_level_per_eV_per_atom": 0.5, "unenhanced_sommerfeld_coefficient_mJ_per_K2_per_mol_of_atoms": 1.17, "density_g_per_cm3": 7.29, "volume_Å3_per_atom": 16.15, "magnetic_order": "none", "dimensions_of_bonding": 3, "is_polar": false, "nearest_neighbours_Å": {"Ag–F": 2.3, "Ag–Se": 2.57}, "neighbours": {"Ag1": "4 F (2 at 2.44 and 2 at 2.57 Å) and 2 Se at 2.57 Å [AgF₄Se₂ octahedron, uneven bonds]", "Ag2": "5 F (1 at 2.30 and 4 at 2.57 Å) and 1 Se at 2.59 Å [AgF₅Se octahedron, uneven bonds, angles 87 to 93°]", "Se": "6 Ag (4 at 2.57 and 2 at 2.59 Å)", "F1": "6 Ag (2 at 2.30 and 4 at 2.57 Å)", "F2": "6 Ag (2 at 2.44 and 4 at 2.57 Å)"}, "shortest_distances_of_other_pairs_Å": {"Ag–Ag": 3.45}, "lowest_mixture_of_other_formulas": [{"formula": "Ag3SeF2", "space_group": "Immm", "share_of_atoms": 0.643, "formation_energy_eV_per_atom": -0.848, "structure_is_from": "Alexandria"}, {"formula": "Ag2F", "space_group": "P-3m1", "share_of_atoms": 0.268, "formation_energy_eV_per_atom": -0.847, "structure_is_from": "the Materials Project"}, {"formula": "SeF4", "space_group": "P2_12_12_1", "share_of_atoms": 0.089, "formation_energy_eV_per_atom": -1.802, "structure_is_from": "the Materials Project"}], "energy_above_that_mixture_meV_per_atom": 32}, "notes_on_the_results": {"notes": ["Through its 2 Se and 4 F, Ag1 shares edges with 12 Ag, and corners with 6 Ag (Ag–F/Se–Ag 180°). Through its 1 Se and 5 F, Ag2 shares edges with 12 Ag, and corners with 6 Ag (Ag–F/Se–Ag 174 to 180°).", "No lower state came from starting with parallel or opposed spins. The first, coarse run had moments, which died in the relaxation."]}, "run_times": {"relaxation_and_ground_state": ["The learned potential PET-MAD, first guess at the structure, which DFT may not use (8 atoms): 12 s on 4 vCPUs (AMD EPYC).", "r²SCAN single point, 11 runs: from 4 s (8 atoms, 256 k-points, light settings) to 15 s (16 atoms, 128 k-points, spin-polarised, light settings) on 4 vCPUs (AMD EPYC), summing to 91 s.", "r²SCAN single point (16 atoms, 128 k-points, spin-polarised, light settings): 13 s on 16 vCPUs (AMD EPYC).", "r²SCAN relaxation, 2 runs (8 atoms, 288 k-points, spin-polarised, 5 steps): 12 s each on 16 vCPUs (AMD EPYC).", "r²SCAN single point with band energies (8 atoms, 400 k-points, bands at 153 k-points): 16 s on 4 vCPUs (AMD EPYC).", "Together these used 18 vCPU-minutes."]}}